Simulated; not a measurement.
{"formula": "Sc5HfN5", "space_group": "C2/m", "property": "relaxed structure and formation energy", "method": {"name": "r²SCAN", "program": "dft", "known_error": "On compounds other than oxides and halides in our tests, it missed measured formation enthalpies by 0.06 eV per atom and volumes by 1.6% on average. Its competing phases and elements may have used any of our builds. Put on one zero, their energies agreed within 0.13 meV per atom in nine of ten, but about one magnetic run in fifty ended in another state."}, "notes": ["A learned potential took the relaxation's first steps, and DFT finished it. No distortion of lower symmetry was looked for, except any that an order of spins or orbitals brings, so the crystal may be unstable against one.", "The values with spin–orbit coupling rest on a further run, with no atom moved. All the others leave it out.", "The hull is built from a list of measured and predicted phases of these elements, in the same method. Most of those were relaxed by a learned potential and then loosely by DFT, which in a few left the potential's cell as it was.", "In our tests the cohesive energies of 22 transition metals missed by 0.4 eV per atom on average, and a compound carries its elements' errors in proportion.", "The states at the Fermi level are averaged over about 0.1 eV.", "A label such as Sc1 counts that element's sites, in the structure's order.", "The formation energy is relative to hcp Sc (ferromagnetic in r²SCAN, unlike the real metal; the moments lower that metal by about 40 meV per Sc atom), hcp Hf and N₂ molecules.", "Our list of phases has no other structure of this formula, so none was compared."], "structure": {"cell": {"a": 10.115, "b": 4.501, "c": 6.381, "beta": 108.59}, "sites": [["Sc", "2a", 0, 0, 0], ["Sc", "4i", 0.3229, 0, 0.1695], ["Sc", "4i", 0.3295, 0, 0.657], ["Hf", "2c", 0, 0, 0.5], ["N", "2d", 0, 0.5, 0.5], ["N", "4i", 0.1642, 0, 0.3331], ["N", "4i", 0.1649, 0, 0.8318]], "relaxed_in": "r²SCAN", "before_relaxation": {"source": "a calculated one from the Alexandria database", "space_group": "C2/m", "cell": {"a": 10.15, "b": 4.523, "c": 6.403, "beta": 108.58}, "sites": [["Sc", "2a", 0, 0, 0], ["Sc", "4i", 0.3232, 0, 0.1696], ["Sc", "4i", 0.3298, 0, 0.6572], ["Hf", "2c", 0, 0, 0.5], ["N", "2d", 0, 0.5, 0.5], ["N", "4i", 0.1643, 0, 0.3334], ["N", "4i", 0.1647, 0, 0.8318]]}}, "values": {"formation_energy_eV_per_atom": -1.971, "energy_above_hull_meV_per_atom": 28, "cohesive_energy_eV_per_atom": 6.56, "band_gap_eV": 0.0, "states_at_fermi_level_per_eV_per_atom": 0.28, "unenhanced_sommerfeld_coefficient_mJ_per_K2_per_mol_of_atoms": 0.66, "density_g_per_cm3": 5.71, "volume_Å3_per_atom": 12.52, "magnetic_order": "none", "formation_energy_with_spin_orbit_eV_per_atom": -1.97, "band_gap_with_spin_orbit_eV": 0.0, "states_at_fermi_level_with_spin_orbit_per_eV_per_atom": 0.28, "dimensions_of_bonding": 3, "is_polar": false, "nearest_neighbours_Å": {"Sc–N": 2.18, "Hf–N": 2.24}, "neighbours": {"Sc1": "4 N (2 at 2.24 and 2 at 2.25 Å), 10 Sc (2 at 3.10, 4 at 3.23 and 4 at 3.27 Å) and 2 Hf at 3.19 Å", "Sc2": "5 N at 2.18 to 2.29 Å, 10 Sc at 3.09 to 3.33 Å and 2 Hf at 3.21 Å", "Sc3": "5 N (1 at 2.21, 3 at 2.25 and 1 at 2.28 Å), 9 Sc at 3.09 to 3.33 Å and 3 Hf (1 at 3.16 and 2 at 3.18 Å)", "Hf": "6 N (4 at 2.24 and 2 at 2.25 Å) and 12 Sc at 3.16 to 3.21 Å [HfN₆ octahedron]", "N1": "2 Hf at 2.25 Å and 4 Sc (2 at 2.25 and 2 at 2.29 Å)", "N2": "5 Sc at 2.18 to 2.25 Å and 1 Hf at 2.24 Å", "N3": "5 Sc (1 at 2.24, 3 at 2.25 and 1 at 2.28 Å) and 1 Hf at 2.24 Å"}, "lowest_mixture_of_other_formulas": [{"formula": "Sc5HfN6", "space_group": "C2/m", "share_of_atoms": 0.513, "formation_energy_eV_per_atom": -2.196, "structure_is_from": "Alexandria"}, {"formula": "Sc6N5", "space_group": "C2/m", "share_of_atoms": 0.435, "formation_energy_eV_per_atom": -2.002, "structure_is_from": "Alexandria"}, {"formula": "ScHf15", "space_group": "P-6m2", "share_of_atoms": 0.051, "formation_energy_eV_per_atom": -0.004, "structure_is_by_analogy": true}], "energy_above_that_mixture_meV_per_atom": 28}, "notes_on_the_results": {"notes": ["Through its 4 N, Sc1 shares edges with 2 Sc and 2 Hf, and corners with 12 Sc (Sc–N–Sc 92 to 179°). Through its 5 N, Sc2 shares edges with 6 Sc and 2 Hf, and corners with 7 Sc (Sc–N–Sc 93 to 180°) and 2 Hf. Through its 5 N, Sc3 shares edges with 5 Sc and 3 Hf, and corners with 9 Sc (Sc–N–Sc 92 to 180°). Through its 6 N, Hf shares edges with 12 Sc, and corners with 4 Sc and 2 Hf (Hf–N–Hf 180°).", "The relaxed crystal is itself among the listed phases, one from Alexandria.", "No lower state came from starting with parallel spins."]}, "run_times": {"relaxation_and_ground_state": ["The learned potential PET-MAD, first guess at the structure, which DFT may not use (11 atoms): 12 s on 4 vCPUs (AMD EPYC).", "r²SCAN single point, 2 runs (11 atoms): 11 s (240 k-points, light settings) and 12 s (72 k-points, spin-polarised) on 4 vCPUs (AMD EPYC).", "r²SCAN single point, 3 runs (11 atoms): from 8 s (240 k-points, spin-polarised, light settings) to 13 s (672 k-points) on 16 vCPUs (AMD EPYC), summing to 29 s.", "r²SCAN relaxation (11 atoms, 288 k-points, 5 steps): 11 s on 16 vCPUs (AMD EPYC).", "r²SCAN single point with band energies (11 atoms, 288 k-points, bands at 463 k-points): 16 s on 16 vCPUs (AMD EPYC).", "r²SCAN single point with density of states (11 atoms, 135 k-points, 1,080-point k-mesh for the density of states): 10 s on 16 vCPUs (AMD EPYC).", "r²SCAN+SOC single point with density of states (11 atoms, 135 k-points, 1,080-point k-mesh for the density of states): 32 s on 16 vCPUs (AMD EPYC).", "Together these used 28 vCPU-minutes."]}}